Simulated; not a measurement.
{"step": "HI* → H* + I*", "face": "CoSi₂(110)", "about": "Part of a network of reactions for the thermal atomic layer deposition of CoSi2 on itself. The slab was cut from the crystal at rev-vdW-DF2's lattice (a = 5.349 Å), and is 7.6 Å thick, with its lowest 60% of atoms held and Co and Si outermost. In rev-vdW-DF2 its surface energy is 16% above that of the lowest face that was tried, (111), at chemical potentials midway between those of the film's equilibria with its two neighbouring solids. In rev-vdW-DF2's tests of this slab with Cl, CO and an adatom, a finer k-mesh than the energies' moved an energy of adsorption by up to 0.03 eV (1.8%), a wider cell (where the site was the same) by 0.02 eV (1.3%), and more held layers by 0.03 eV (1.8%), where the percentages are of those energies' mean size.", "method": "Plane-wave PAW DFT in our DFT code. rev-vdW-DF2 made the structures and vibrations, from starts that learned potentials proposed, and r²SCAN+rVV10, optB88-vdW and RPBE are single points on those structures. optB88-vdW is close kin to rev-vdW-DF2, so their agreement shows little, and RPBE has no dispersion, so it binds large fragments too weakly. A star marks what is adsorbed. Each fragment is alone in its cell on a clean face, where a film that grows is crowded and rough. Energies are electronic, with no zero-point energy unless they say so. The slab is Co30Si60, with its lowest 54 atoms held, in a cell of 1.21 nm² by 25 Å, with a dipole correction. Its k-mesh is 2×2 shifted for structures and 3×3 shifted for energies, which are extrapolated from a Gaussian smearing of 0.2 eV. Each energy had a search for lower electronic states. rev-vdW-DF2's also tested for a magnet, and the other methods have spin only where it found one. Wavenumbers are with the slab held still, so by the reduced mass the stretch of a bond to one of its atoms is too low, by up to about half where that atom is much the lighter. Reactants and products are each at their lowest found, and apart, from runs that aren't among those timed here. Free molecules and solids were relaxed in rev-vdW-DF2 too, in cells and meshes of their own, and each method has one cutoff for them and the slab. Atoms count as bonded within 1.22 times the sum of their covalent radii plus 0.1 Å, and hollows of different stacking aren't told apart.", "search": "The learned potential PET-MAD began 18 scans and 40 guesses with the bonds half made, and refined the lowest, which it also tried at 24 other places. Another learned potential climbed from 32 copies of the lowest tops. DFT tried 3 of the lowest paths, and a lower one may exist. Moves between sites and conformers are taken to be faster than the step. One calculator jumped between all these structures, which is the likely cause of any warning on its trajectory's energy.", "known_errors": ["Against 15 barriers of small molecules on Ru, Rh, Ir and NiAl, derived from measurements (three are those of functionals that match molecular beams, one of them RPBE), the mean absolute error was 0.41 eV (46% of the mean size) in rev-vdW-DF2, 0.50 (55%) in r²SCAN+rVV10, 0.35 (39%) in optB88-vdW and 0.16 (18%) in RPBE. On average rev-vdW-DF2 put the 7 from the gas 0.56 eV (77%) too low, the 5 splittings on the surface 0.29 eV (31%) too low and the 3 recombinations 0.28 eV (22%) too high. In rev-vdW-DF2, 29 differences between them of over 0.2 eV (0.87 on average) were 58% off, and 86% had the right sign. So rev-vdW-DF2 missed our pass mark (0.2 eV and 25%, with differences under 50% off and 85% right in sign). RPBE met it. Trends between faces are barely tested. No measured case had a halogen, a precursor or a large ligand, or was on Mo or a silicide.", "A random 162 steps were searched again on PET-MAD alone, about three times as hard and from another seed. In rev-vdW-DF2 its top was over 0.1 eV lower (about 14% of a typical barrier) in 24, and that much higher in 11. Only 10 of the lower ones were converged saddles that lead to the products, and those were at most 0.5 eV lower.", "As a test of the program alone, VASP made r²SCAN+rVV10 single points on the same structures for 1099 steps of smaller fragments without spin. Its barriers differed from our DFT code's by a mean 0.004 eV (0.6% of their mean size), and by at most 0.03."], "outcome": "The top is a saddle that was converged on DFT's forces, with a negative curvature along its mode. DFT relaxations from its two sides gave the structures before and after it. Those could stop at 0.05 eV/Å, so either may be a shelf and no true minimum.", "top_above_the_reactants_eV": {"rev-vdW-DF2": 0.11, "r²SCAN+rVV10": 0.1, "optB88-vdW": 0.13, "RPBE": 0.14, "range": "0.04 eV, 33% of their mean size (0.03 eV without RPBE)"}, "top_above_the_free_molecule_eV": {"rev-vdW-DF2": -0.42, "r²SCAN+rVV10": -0.47, "optB88-vdW": -0.43, "RPBE": 0.06, "range": "0.53 eV, 154% of their mean size (0.05 eV without RPBE)", "signs": "differ, but only by RPBE's"}, "reaction_energy_eV": {"rev-vdW-DF2": -1.24, "r²SCAN+rVV10": -1.54, "optB88-vdW": -1.17, "RPBE": -1.07, "range": "0.47 eV, 37% of their mean size (0.37 eV without RPBE)", "signs": "agree"}, "rates": {"about": "By transition-state theory, at kT/h over the highest in free energy of the top and the two sides, with no tunnelling, diffusion or count of equivalent paths. Where two fragments meet, a constant is per site, and is to be multiplied by both coverages. The adsorbate's atoms vibrate harmonically on a rigid slab, with imaginary modes and those under 50 cm⁻¹ raised to that, which understates the entropy of what is loosely bound.", "°C": [200, 300, 400], "forward": {"rev-vdW-DF2_zero_point_change_to_the_top_eV": -0.06, "rev-vdW-DF2_prefactor_over_the_top_at_300_°C_per_s": "3.8e+12", "log10_rate_constant_per_s": {"rev-vdW-DF2": [12.0, 12.1, 12.2], "r²SCAN+rVV10": [12.1, 12.2, 12.3], "optB88-vdW": [11.7, 11.9, 12.0], "RPBE": [11.6, 11.8, 11.9], "range": [0.5, 0.4, 0.4], "range_without_RPBE": [0.4, 0.3, 0.3]}}, "backward": {"rev-vdW-DF2_zero_point_change_to_the_top_eV": -0.08, "rev-vdW-DF2_prefactor_over_the_top_at_300_°C_per_s": "2.4e+13", "log10_rate_constant_per_s": {"rev-vdW-DF2": [-0.2, 2.3, 4.0], "r²SCAN+rVV10": [-3.3, -0.3, 1.8], "optB88-vdW": [0.3, 2.6, 4.3], "RPBE": [1.2, 3.4, 5.0], "range": [4.5, 3.7, 3.2], "range_without_RPBE": [3.6, 2.9, 2.5]}}, "from_the_gas": {"about": "Of an ideal gas that is trapped at every collision, and then either leaves or takes this step, on 15 sites a nm².", "collisions_per_site_and_s_at_10_Pa": [7100.0, 6500.0, 6000.0], "log10_chance_per_collision": {"rev-vdW-DF2": [0.0, 0.0, 0.0], "r²SCAN+rVV10": [0.0, 0.0, 0.0], "optB88-vdW": [0.0, 0.0, 0.0], "RPBE": [-2.5, -2.3, -2.2], "range": [2.5, 2.3, 2.2], "range_without_RPBE": [0.0, 0.0, 0.0]}}}, "in_rev-vdW-DF2": {"apart": {"HI*": "I to 1 Co", "H*": "H to 1 Co and 1 Si", "I*": "I to 1 Co and 1 Si"}, "along_the_path": {"before": {"eV_against_the_top_on_the_structures_mesh": -0.11, "parting_I1–H2_Å": 1.65, "bonded": "I to 1 Co"}, "top": {"eV_against_the_top_on_the_structures_mesh": 0.0, "parting_I1–H2_Å": 1.73, "bonded": "I to 1 Co"}, "after": {"eV_against_the_top_on_the_structures_mesh": -1.28, "parting_I1–H2_Å": 3.19, "bonded": "I to 1 Co and 1 Si; H to 1 Si"}}, "at_the_top": {"bonds_to_the_slab_Å": {"I1–Co(s)": [2.73]}, "own_bonds_Å": {"I1–H2": 1.73}, "bader_charge_e": 0.01, "bader_charges_e": {"I1": 0.03, "H2": -0.02}, "work_function_eV": {"clean": 5.09, "with_it": 4.83}, "d_band_centre_of_the_bonded_atoms_when_clean_eV": -1.17, "largest_move_of_a_slab_atom_Å": 0.11, "wavenumbers_cm-1": "365i 28 52 65 310 1371", "structure_Å": "I1 0.00 0.00 2.78; H2 0.67 1.45 2.11; Co(s) -0.39 -0.35 0.10"}}, "notes": ["No barrier was sought between the gas and its adsorbed state."], "run_times": ["a search for a fragment's poses with the learned potential PET-MAD (92 atoms): 194 s on 16 vCPUs (AMD EPYC).", "a search for a step's saddles with the learned potential PET-MAD (92 atoms): 2,577 s on 16 vCPUs (Intel Xeon).", "rev-vdW-DF2 search for a saddle and its ends in our DFT code, with the learned potential PET-MAD choosing the steps, 2 runs (92 atoms): 1,166 to 1,431 s each on 16 vCPUs (AMD EPYC, Intel Xeon).", "rev-vdW-DF2 relaxation of a slab in our DFT code (90 atoms): 25 s on 16 vCPUs (AMD EPYC).", "rev-vdW-DF2 single point on a slab in our DFT code, with a search for lower electronic states, 3 runs (90 to 92 atoms): 59 to 548 s each on 16 vCPUs (AMD EPYC, Intel Xeon).", "r²SCAN+rVV10 single point on a slab in our DFT code, with a search for lower electronic states, 2 runs (90 to 92 atoms): 132 to 139 s each on 16 vCPUs (AMD EPYC).", "optB88-vdW single point on a slab in our DFT code, with a search for lower electronic states, 2 runs (90 to 92 atoms): 111 to 154 s each on 16 vCPUs (Intel Xeon).", "RPBE single point on a slab in our DFT code, with a search for lower electronic states, 2 runs (90 to 92 atoms): 38 to 40 s each on 16 vCPUs (AMD EPYC).", "searches for saddles and their ends with a learned potential, and not DFT (92 atoms): 9 s on one shared H100.", "rev-vdW-DF2 force constants of an adsorbate by finite differences in our DFT code (92 atoms): 213 s on 16 vCPUs (Intel Xeon)."]}